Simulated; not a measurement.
{"formula": "MnS2O6F2", "space_group": "P-3", "property": "relaxed structure and formation energy", "method": {"name": "r²SCAN+U+rVV10 (U = 1.7 eV on Mn)", "program": "dft", "known_error": "On oxides and halides with a U in our tests, it missed measured formation enthalpies by 0.03 eV per atom and volumes by 2% on average. Its competing phases and elements may have used any of our builds. Put on one zero, their energies agreed within 0.13 meV per atom in nine of ten, but about one magnetic run in fifty ended in another state."}, "notes": ["A learned potential took the relaxation's first steps, and DFT finished it. No distortion of lower symmetry was looked for, except any that an order of spins or orbitals brings, so the crystal may be unstable against one.", "The hull is built from a list of measured and predicted phases of these elements, in the same method. Most of those were relaxed by a learned potential and then loosely by DFT, which in a few left the potential's cell as it was.", "The energies of the metals with a U, and of O₂, F₂ and Cl₂, each have a shift that is fitted to measured formation enthalpies.", "In our tests on fluorides of Cr and Co, the method favoured the metal's higher valence by about 0.2 eV per metal atom, which bears on the energy above the hull.", "Our list of phases has no other structure of this formula, so none was compared.", "Its gap is called direct or indirect in the zone of the magnetic cell, which is twice as large as the crystal's primitive cell and folds its bands.", "In our tests on oxides of divalent Mn or Ni, the gap in r²SCAN with a U was mostly too narrow, by up to 1.8 eV.", "r²SCAN+U+rVV10 can choose the wrong magnetic order, or give one to a crystal that really has none."], "values": {"formation_energy_eV_per_atom": -1.81, "energy_above_hull_meV_per_atom": 0, "band_gap_eV": 5.17, "gap_is_direct": false, "least_direct_gap_eV": 5.27, "density_g_per_cm3": 2.79, "volume_Å3_per_atom": 13.71, "magnetic_order": "antiferromagnetic", "kind_of_order_is_decided_in_this_method": true, "net_moment_μB_per_formula_unit": 0.0, "dimensions_of_bonding": 2, "is_polar": false, "nearest_neighbours_Å": {"S–O": 1.45, "S–F": 1.56, "Mn–O": 2.16}, "neighbours": {"Mn": "6 O at 2.16 Å [MnO₆ octahedron]", "S": "3 O at 1.45 Å and 1 F at 1.56 Å", "O": "1 S at 1.45 Å and 1 Mn at 2.16 Å (S–O–Mn 136°)", "F": "1 S at 1.56 Å"}, "lowest_mixture_of_other_formulas": [{"formula": "MnSO4", "space_group": "Cmcm", "share_of_atoms": 0.545, "formation_energy_eV_per_atom": -1.83, "structure_is_from": "the Materials Project"}, {"formula": "SO2F2", "space_group": "P4_12_12", "share_of_atoms": 0.455, "formation_energy_eV_per_atom": -1.679, "structure_is_from": "the Materials Project"}], "energy_above_that_mixture_meV_per_atom": -49}, "measured": ["Measured on Mn(SO3F)2 (phase not stated): density 2.64 g/cm³ (powder, 296 K, displacement in CCl4)."], "structure": {"cell": {"a": 5.104, "c": 6.683}, "sites": [["Mn", "1a", 0, 0, 0], ["S", "2d", "1/3", "2/3", 0.2391], ["O", "6g", 0.0769, 0.3755, 0.188], ["F", "2d", "1/3", "2/3", 0.4723]], "relaxed_in": "r²SCAN+U+rVV10 (U = 1.7 eV on Mn)", "before_relaxation": {"source": "a guess, made by putting other elements into another crystal's structure, and relaxing or resizing it with learned potentials", "space_group": "P-3", "cell": {"a": 5.295, "c": 7.155}, "sites": [["Mn", "1a", 0, 0, 0], ["S", "2d", "1/3", "2/3", 0.2176], ["O", "6g", 0.1072, 0.3759, 0.1708], ["F", "2d", "1/3", "2/3", 0.4364]]}}, "notes_on_the_results": {"notes": ["The lowest orders that were compared lie within 1 meV per magnetic atom of each other, so in this method the crystal would order only below about 10 K, if at all, unless other pairs of spins couple more strongly.", "Through its 6 O, Mn shares corners with 6 S. Through its 3 O and 1 F, S shares corners with 3 Mn.", "The strongest bonds, judged by their lengths, form layers, and the shortest contact between those is F–F at 2.97 Å.", "The formation energy is relative to Mn's fitted energy, orthorhombic S₈, O₂'s fitted energy and F₂'s fitted energy.", "Occupations of the d shells' natural orbitals, out of 1 for each spin, with U = 1.7 eV on Mn: Mn, majority 1.00 × 3, 0.99 × 2 and minority 0.07 × 2, 0.02 × 3."]}, "run_times": {"relaxation_and_ground_state": ["The learned potential PET-OMat, first guess at the structure, which DFT may not use (11 atoms): 13 s on 4 vCPUs (Intel Xeon).", "r²SCAN+U+rVV10 single point, 2 runs (11 atoms, 72 k-points, spin-polarised): 8 s (light settings) and 9 s on 4 vCPUs (AMD EPYC).", "r²SCAN+U+rVV10 single point, 3 runs (22 atoms, 36 k-points, spin-polarised, light settings): 5 to 8 s each on 16 vCPUs (AMD EPYC), summing to 20 s.", "r²SCAN+U+rVV10 relaxation, 4 runs (spin-polarised): from 4 s (11 atoms, 72 k-points, 2 steps) to 23 s (22 atoms, 144 k-points, 2 steps) on 16 vCPUs (AMD EPYC), summing to 49 s.", "r²SCAN+U+rVV10 single point with band energies, 2 runs (22 atoms, 144 k-points, spin-polarised): 22 s (bands at 16 k-points) and 39 s (bands at 101 k-points) on 16 vCPUs (AMD EPYC).", "Together these used 37 vCPU-minutes."]}}